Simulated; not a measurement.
{"formula": "Li6HgSn", "space_group": "R-3m", "property": "plasma frequency and Fermi velocity", "method": {"name": "r²SCAN", "program": "The DFT code and BoltzTraP2 26.3.1", "known_error": "In our tests on 28 metals, its plasma frequencies missed the measured ones by 13% in the median and were mostly too high, most of all in the magnets Fe and FeSn, at 1.7 and 2.6 times the measured."}, "notes": ["BoltzTraP2 interpolated the bands from 396 irreducible k-points. The sums over the Fermi surface are at 300 K, without spin–orbit coupling. The plasma frequency is Drude's, unscreened. All electrons are taken to have one mean free path λ, which isn't calculated. Correlations that make electrons heavier are left out."], "values": {"plasma_frequency_eV": 4.87, "rms_fermi_velocity_1e5_m_per_s": 7.06, "resistivity_times_mean_free_path_1e-16_ohm_m2": 15.9, "lowest_plasma_frequency_eV": 4.16, "highest_plasma_frequency_eV": 5.19, "resistivity_times_mean_free_path_along_best_axis_1e-16_ohm_m2": 14.6, "resistivity_times_mean_free_path_along_worst_axis_1e-16_ohm_m2": 19.3}, "structure": {"cell": {"a": 4.637, "c": 22.617}, "sites": [["Li", "6c", 0, 0, 0.1243], ["Li", "6c", 0, 0, 0.2419], ["Li", "6c", 0, 0, 0.3736], ["Hg", "3a", 0, 0, 0], ["Sn", "3b", 0, 0, 0.5]], "relaxed_in": "r²SCAN", "starting_structure": "a calculated one from the Alexandria database"}, "ground_state": {"method": "r²SCAN", "program": "dft", "energy_above_hull_meV_per_atom": 11, "magnetic_order": "none"}, "notes_on_the_results": {"notes": ["The plasma frequency is 5.19 eV in the ab plane and 4.16 along c, with a root mean square of 4.87. On their own k-mesh, these sums have 0.32 states per eV and atom at the Fermi level.", "The resistivity times λ is 14.6 × 10⁻¹⁶ Ω m² in the ab plane and 19.3 along c, with a harmonic mean of 15.9."]}, "run_times": {"this_property": ["r²SCAN single point with band energies, 2 runs (8 atoms, 392 k-points): 19 s (bands at 58 k-points) and 25 s (bands at 144 k-points) on 4 vCPUs (Intel Xeon).", "r²SCAN single point with band energies, 3 runs (8 atoms, 392 k-points): from 4 s (bands at 320 k-points) to 9 s (bands at 396 k-points) on 16 vCPUs, summing to 17 s.", "BoltzTraP2, band interpolation and Boltzmann transport, 3 runs (8 atoms, 5 bands): from 10 s (144 irreducible k-points) to 15 s (396 irreducible k-points) on 4 vCPUs (AMD EPYC), summing to 37 s.", "Together these used 9.9 vCPU-minutes."]}}